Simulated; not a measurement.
{"formula": "CsNbF6", "space_group": "R-3", "property": "electronic permittivity and Born charges", "method": {"name": "HSE06 perturbation theory, with the ions held, on the structure from r²SCAN", "program": "dft", "known_error": "In our tests of HSE06 on 19 crystals without moments, the electronic permittivity was typically 2% from the measured one, and at worst 35% too low."}, "notes": ["The indices and the reflectance, at normal incidence, hold well below the gap and above the vibrations, and the polarisability is by Clausius and Mossotti's relation. A single permittivity is a mean over directions, and the single index and the reflectance follow from the mean electronic permittivity. The principal indices are listed lowest first, and the birefringence is their spread.", "Tensors have x along a and y in the plane of a and b, and a Born tensor is that of the atom at its site's listed position, with a row for each direction of the field.", "The structure's stability wasn't tested in HSE06.", "The remaining notes are on the crystal's structure and ground state.", "The gap of a halide in r²SCAN is typically 25 to 35% too narrow, by our tests."], "values": {"electronic_permittivity": 2.14, "refractive_index": 1.46, "principal_refractive_indices": [1.456, 1.456, 1.475], "birefringence": 0.019, "reflectance_below_the_gap": 0.035, "electronic_polarisability_Å3_per_formula_unit": 9.51, "electronic_permittivity_tensor": [[2.12, 0, 0], [0, 2.12, 0], [0, 0, 2.17]], "born_charges_e": [{"site": "Cs", "mean": 1.37, "tensor": [[1.4, -0.05, 0], [0.05, 1.4, 0], [0, 0, 1.32]]}, {"site": "Nb", "mean": 5.16, "tensor": [[5.03, 0.12, 0], [-0.12, 5.03, 0], [0, 0, 5.41]]}, {"site": "F", "mean": -1.09, "tensor": [[-0.65, 0.22, 0.18], [0.25, -1.5, -0.6], [0.18, -0.62, -1.12]]}]}, "structure": {"cell": {"a": 7.869, "c": 8.106}, "sites": [["Cs", "3a", 0, 0, 0], ["Nb", "3b", 0, 0, 0.5], ["F", "18f", 0.0502, 0.2162, 0.6381]], "relaxed_in": "r²SCAN", "starting_structure": "a measured one from the Crystallography Open Database"}, "ground_state": {"method": "r²SCAN", "program": "dft", "energy_above_hull_meV_per_atom": 0, "magnetic_order": "none"}, "run_times": {"this_property": ["HSE06 single point (8 atoms, 3×3×3 k-mesh): 7 s on 16 vCPUs (AMD EPYC).", "HSE06 DFPT permittivity and Born charges with their ground state (8 atoms, 3×3×3 k-mesh, further k-points of its own for the field's response): 18 s on 16 vCPUs (AMD EPYC).", "Together these used 6.7 vCPU-minutes."]}}